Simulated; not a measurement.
{"material": "amorphous SiO₂/largely crystalline HfO₂ with an oxide layer of Pr, at 3.6×10¹⁴ cations/cm²", "family": "thinner and thicker dipole layers between amorphous silica and largely crystalline hafnia", "design": {"dopant": "Pr", "codopant": null, "share": 50, "cations": 4}, "added_cations_1e14_per_cm2": {"Pr": 3.63}, "method": "Learned potentials made this structure. NEP89 quenched the two films, and PET-MAD relaxed them, and then, with every mass set to 25 u, melted the middle of the stack at 5000 K, held it at 3200 K for 4.5 ps, cooled it to 1400 K in 9 ps and then to 100 K, and relaxed it. r²SCAN in our DFT code at 500 eV (PAW, Γ point, dipole correction) then relaxed it for up to 12 steps, towards 0.12 eV/Å. Atoms tagged 0 stayed where the potentials put them, and those tagged 2 moved as one body. The undoped stacks' and crystalline oxides' values were calculated beforehand in our DFT code, with the same PAW files. A threshold shift is the vacuum step of a blank, which is the same stack with a layer of HfO₂, less this stack's. The learned potential is poor for open 4f shells, so it melted La in place of Pr, and only the DFT relaxation tells the two apart. There Pr is trivalent, with its 4f electrons held in the core, so their levels are left out of the gap. The blank's layer has as many cations as this one. What HSE06 adds to the blank is taken from a blank with eight. No cell was tested for whether bonds still join the silica to the hafnia.", "check_against_measurements": "At this dose the method failed its check. With La, Al and Y, mean shifts from the blank were 0.165 V off, where predicting no shift gives 0.166, though the three came out in the measured order. From the stack with no layer, which wasn't the check's zero, they were 0.05 V off. The measured values were interpolated or scaled from other doses, and the other elements and quantities are unchecked at this one. No measured shift was compared for Pr.", "limits": "There is no silicon channel, gate metal or fixed charge, and the layer was put at the interface by hand. The potentials have no explicit long-range electrostatics. PET-MAD's energies favour large dipoles more than r²SCAN's do, so it probably exaggerates differences between layers. The slab's free faces can set its gap. The melt's height is fixed by an assumed volume for each oxide, which the added thickness mostly repeats.", "note": "This is one small glass. Its step scatters from glass to glass by 0.6 to 1.2 V, depending on the layer, so only the mean of many is a prediction. A state's shares are as our DFT code divides it among the atoms, and another division would give other shares.", "caution": "Some of these results are doubtful; see the notes after them.", "zero_of_the_shifts": "The blank only adds HfO₂ to HfO₂, which should shift nothing, yet its vacuum step lies 0.21 ± 0.05 V from that of the stack with no layer, for an unknown cause. So the zero of these shifts is unsure by about that much, and those from the blank were mostly more negative than the measured ones.", "threshold_shift_of_all_cells_V": {"mean": -0.309, "standard_error": 0.072, "cells": 127, "mean_from_the_stack_with_no_layer": -0.095}, "r2SCAN": {"vacuum_step_hafnia_less_silica_eV": -2.252, "slab_gap_eV": 3.576, "highest_filled_state_shares": {"O": 0.96, "Si": 0.02, "Hf": 0.0, "Pr": 0.02}, "lowest_empty_state_shares": {"O": 0.39, "Si": 0.0, "Hf": 0.61, "Pr": 0.0}, "threshold_shift_V": 0.654, "largest_force_left_eV_per_angstrom": 0.12, "dopants": {"Pr": {"effective_coordination_number": 5.16, "oxygen_bond_angstrom": 2.392, "share_of_its_oxygens_on_Si": 0.81, "share_of_its_oxygens_on_Hf": 0.52}}, "Si_O_Si_bridges": 39, "oxygens_on_one_Si": 18, "O_O_bonds": 0}, "structure_from_the_learned_potentials": {"cell_angstrom": [10.5, 10.5, 28.0], "elements": "O O Si O O Si O Si Si O O O Si O O O O O O O O O O Si O O O O O Si Si O Si Si O O O O Si O O O O Si Si O Si Si Si O O Si Si O Si O O O Si O O O Si O Si O O Si O O O Si O O Hf O O O Hf O Hf O O O O O O Hf O O Hf O O O O O Hf O Hf O Hf O Hf O Hf Hf O Hf Hf Hf O Hf O O Hf O O Hf O Hf O Hf O O O O O O O O Hf Hf O Hf O O O O Hf O Hf O O O O Pr Pr O O Pr O O Pr O", "tags": "1011100100000111101111000110011001011110001000101000001011010010000110101212212112111221121111211222112222122221212121221122122111121112222112121111111111", "positions_angstrom": [[6.982, 7.576, 11.592], [4.267, 9.809, 8.766], [1.532, 7.901, 11.154], [3.085, 1.032, 10.191], [3.241, 2.713, 12.496], [1.011, 0.326, 6.718], [6.202, 9.382, 6.845], [8.199, 0.417, 12.084], [4.406, 6.244, 7.187], [1.91, 1.123, 5.617], [3.037, 5.492, 7.578], [6.726, 3.792, 5.158], [10.164, 8.204, 6.606], [1.137, 6.754, 10.035], [0.966, 1.297, 14.707], [2.511, 7.457, 12.352], [9.592, 3.889, 10.652], [7.624, 4.59, 7.576], [7.317, 6.482, 14.114], [7.017, 0.017, 13.098], [5.933, 5.369, 16.47], [2.189, 9.101, 10.281], [8.337, 10.475, 7.836], [10.288, 6.881, 9.147], [7.386, 8.302, 8.884], [1.621, 3.908, 9.259], [8.325, 9.751, 10.932], [5.408, 3.419, 7.439], [9.9, 5.67, 8.141], [6.717, 6.22, 12.51], [6.703, 6.564, 15.616], [10.489, 1.35, 7.424], [3.357, 1.663, 6.144], [0.752, 3.661, 10.621], [8.288, 2.269, 6.504], [1.02, 2.138, 11.152], [4.231, 0.85, 15.368], [1.175, 5.51, 14.524], [7.934, 8.227, 10.441], [9.252, 4.658, 5.654], [2.946, 2.609, 7.425], [0.332, 9.541, 5.993], [3.333, 5.697, 17.578], [2.288, 4.052, 7.753], [7.985, 3.82, 6.186], [8.599, 2.178, 9.14], [8.155, 3.07, 10.393], [4.647, 9.438, 7.225], [2.803, 10.195, 9.305], [0.233, 6.815, 5.971], [1.908, 10.267, 7.943], [6.268, 4.406, 8.429], [8.918, 1.454, 7.742], [4.84, 5.424, 5.821], [2.48, 1.55, 11.594], [10.433, 8.205, 8.22], [5.181, 5.916, 12.67], [6.768, 3.828, 9.867], [7.622, 9.087, 7.499], [9.133, 7.13, 10.264], [4.16, 0.255, 6.372], [5.475, 5.844, 8.396], [9.885, 1.617, 14.266], [4.175, 7.852, 6.978], [10.364, 5.351, 6.609], [8.543, 8.26, 6.446], [1.026, 4.237, 6.752], [1.114, 6.675, 15.601], [7.958, 6.609, 16.682], [4.233, 2.712, 5.228], [7.899, 1.94, 11.534], [5.255, 3.833, 5.843], [9.646, 3.136, 13.912], [6.656, 0.752, 22.782], [6.839, 2.649, 18.759], [6.66, 4.251, 22.792], [1.405, 0.75, 22.783], [0.237, 9.51, 17.229], [2.701, 9.492, 22.414], [0.538, 6.248, 17.094], [6.952, 5.92, 18.609], [9.427, 2.499, 21.023], [8.87, 0.996, 15.425], [5.461, 9.71, 17.277], [2.723, 0.743, 19.036], [9.098, 7.751, 22.835], [6.705, 5.998, 20.83], [4.362, 4.093, 16.884], [3.037, 2.684, 17.517], [6.701, 9.501, 20.825], [1.698, 6.091, 18.755], [0.2, 0.678, 19.21], [2.826, 7.845, 18.842], [5.497, 0.789, 19.227], [6.706, 2.508, 20.828], [8.11, 7.675, 18.946], [9.541, 0.664, 17.351], [1.453, 5.996, 20.83], [2.703, 2.495, 22.416], [6.657, 7.753, 22.784], [6.878, 9.41, 18.685], [8.013, 4.243, 18.596], [7.953, 9.498, 22.409], [4.173, 9.494, 21.023], [0.039, 0.749, 21.309], [7.954, 2.497, 22.413], [0.12, 2.282, 17.214], [7.954, 5.998, 22.416], [2.702, 5.993, 22.418], [0.038, 7.748, 21.31], [3.847, 7.745, 22.84], [2.916, 1.898, 14.384], [3.851, 4.244, 22.842], [10.362, 7.703, 15.253], [5.288, 7.746, 21.313], [0.286, 7.724, 19.141], [4.176, 5.996, 21.03], [1.652, 9.529, 18.724], [1.405, 7.745, 22.786], [0.042, 4.249, 21.313], [5.661, 2.419, 17.125], [4.177, 0.848, 17.61], [9.098, 0.746, 22.834], [9.425, 9.5, 21.017], [2.99, 9.676, 17.116], [3.846, 0.74, 22.836], [1.456, 2.505, 20.829], [5.55, 7.65, 18.828], [0.826, 4.29, 19.174], [7.951, 0.926, 18.541], [4.046, 7.951, 17.158], [5.292, 4.248, 21.317], [2.502, 0.428, 12.779], [1.394, 2.401, 18.688], [3.605, 3.713, 15.063], [4.178, 2.498, 21.029], [1.452, 9.496, 20.826], [9.101, 4.247, 22.836], [5.287, 0.746, 21.31], [5.468, 4.323, 19.082], [9.516, 7.816, 17.394], [1.409, 4.248, 22.791], [8.149, 9.383, 17.008], [9.426, 5.998, 21.026], [7.689, 5.038, 12.068], [9.716, 5.187, 13.052], [3.122, 5.288, 13.061], [0.256, 8.459, 11.991], [9.61, 0.54, 12.998], [1.139, 9.268, 13.827], [1.191, 4.668, 11.796], [2.538, 7.487, 15.672], [6.58, 10.255, 15.188], [5.64, 7.79, 15.672]]}, "structure_after_r2SCAN": {"cell_angstrom": [10.5, 10.5, 28.0], "elements": "O O Si O O Si O Si Si O O O Si O O O O O O O O O O Si O O O O O Si Si O Si Si O O O O Si O O O O Si Si O Si Si Si O O Si Si O Si O O O Si O O O Si O Si O O Si O O O Si O O Hf O O O Hf O Hf O O O O O O Hf O O Hf O O O O O Hf O Hf O Hf O Hf O Hf Hf O Hf Hf Hf O Hf O O Hf O O Hf O Hf O Hf O O O O O O O O Hf Hf O Hf O O O O Hf O Hf O O O O Pr Pr O O Pr O O Pr O", "tags": "1011100100000111101111000110011001011110001000101000001011010010000110101212212112111221121111211222112222122221212121221122122111121112222112121111111111", "positions_angstrom": [[6.921, 7.564, 11.514], [4.267, 9.809, 8.766], [1.473, 7.991, 11.139], [3.065, 1.092, 10.141], [3.101, 2.83, 12.388], [1.011, 0.326, 6.718], [6.202, 9.382, 6.845], [8.1, 0.39, 12.007], [4.406, 6.244, 7.187], [1.91, 1.123, 5.617], [3.037, 5.492, 7.578], [6.726, 3.792, 5.158], [10.164, 8.204, 6.606], [1.138, 6.804, 10.04], [0.757, 1.358, 14.647], [2.355, 7.57, 12.422], [9.509, 3.92, 10.605], [7.624, 4.59, 7.576], [7.03, 6.495, 13.981], [6.891, -0.047, 12.956], [5.612, 5.581, 16.351], [2.22, 9.148, 10.298], [8.337, 10.475, 7.836], [10.288, 6.881, 9.147], [7.386, 8.302, 8.884], [1.594, 3.922, 9.245], [8.3, 9.74, 10.871], [5.408, 3.419, 7.439], [9.9, 5.67, 8.141], [6.544, 6.194, 12.363], [6.405, 6.724, 15.442], [10.489, 1.35, 7.424], [3.357, 1.663, 6.144], [0.663, 3.668, 10.557], [8.288, 2.269, 6.504], [0.914, 2.138, 11.065], [4.017, 1.015, 15.213], [0.96, 5.613, 14.406], [7.92, 8.211, 10.42], [9.252, 4.658, 5.654], [2.946, 2.609, 7.425], [0.332, 9.541, 5.993], [3.012, 5.869, 17.414], [2.288, 4.052, 7.753], [7.985, 3.82, 6.186], [8.599, 2.178, 9.14], [8.091, 3.058, 10.376], [4.647, 9.438, 7.225], [2.81, 10.222, 9.293], [0.233, 6.815, 5.971], [1.908, 10.267, 7.943], [6.268, 4.406, 8.429], [8.918, 1.454, 7.742], [4.84, 5.424, 5.821], [2.398, 1.62, 11.506], [10.433, 8.205, 8.22], [5.0, 5.904, 12.382], [6.705, 3.782, 9.848], [7.622, 9.087, 7.499], [9.114, 7.088, 10.263], [4.16, 0.255, 6.372], [5.475, 5.844, 8.396], [9.705, 1.71, 14.126], [4.175, 7.852, 6.978], [10.364, 5.351, 6.609], [8.543, 8.26, 6.446], [1.026, 4.237, 6.752], [0.818, 6.818, 15.42], [7.651, 6.794, 16.511], [4.233, 2.712, 5.228], [7.806, 1.923, 11.497], [5.255, 3.833, 5.843], [9.554, 3.211, 13.697], [6.319, 0.94, 22.57], [6.533, 2.833, 18.562], [6.322, 4.44, 22.58], [1.068, 0.938, 22.571], [-0.08, 9.696, 17.003], [2.364, 9.681, 22.202], [0.221, 6.415, 16.909], [6.631, 6.108, 18.41], [9.09, 2.688, 20.811], [8.578, 1.202, 15.241], [5.132, 9.866, 17.126], [2.391, 0.933, 18.841], [8.761, 7.94, 22.623], [6.368, 6.187, 20.619], [4.064, 4.273, 16.745], [2.708, 2.852, 17.297], [6.364, 9.69, 20.613], [1.377, 6.281, 18.554], [-0.13, 0.861, 18.998], [2.505, 8.044, 18.638], [5.169, 0.995, 19.034], [6.368, 2.697, 20.617], [7.799, 7.868, 18.754], [9.226, 0.848, 17.156], [1.116, 6.184, 20.619], [2.366, 2.684, 22.204], [6.32, 7.941, 22.572], [6.575, 9.575, 18.486], [7.685, 4.436, 18.418], [7.616, 9.687, 22.197], [3.836, 9.683, 20.811], [-0.298, 0.938, 21.097], [7.617, 2.686, 22.201], [-0.221, 2.485, 17.022], [7.616, 6.187, 22.204], [2.365, 6.182, 22.206], [-0.299, 7.937, 21.098], [3.51, 7.934, 22.629], [2.681, 2.05, 14.268], [3.514, 4.432, 22.631], [10.072, 7.833, 15.038], [4.95, 7.934, 21.101], [-0.039, 7.914, 18.932], [3.839, 6.185, 20.818], [1.329, 9.72, 18.507], [1.068, 7.934, 22.574], [-0.295, 4.438, 21.101], [5.352, 2.604, 16.941], [3.866, 1.027, 17.438], [8.761, 0.935, 22.622], [9.088, 9.688, 20.805], [2.673, 9.873, 16.914], [3.509, 0.929, 22.624], [1.119, 2.694, 20.618], [5.228, 7.818, 18.657], [0.503, 4.477, 18.973], [7.624, 1.103, 18.336], [3.738, 8.14, 16.972], [4.955, 4.437, 21.105], [2.391, 0.546, 12.734], [1.063, 2.599, 18.468], [3.393, 3.891, 14.897], [3.841, 2.687, 20.817], [1.114, 9.685, 20.615], [8.764, 4.435, 22.625], [4.95, 0.935, 21.099], [5.129, 4.487, 18.884], [9.215, 7.997, 17.174], [1.072, 4.437, 22.579], [7.836, 9.569, 16.804], [9.089, 6.187, 20.815], [7.536, 5.008, 11.984], [9.6, 5.275, 12.85], [2.94, 5.356, 12.949], [0.152, 8.585, 11.854], [9.495, 0.539, 12.939], [0.982, 9.384, 13.74], [1.079, 4.698, 11.716], [2.213, 7.682, 15.527], [6.298, 10.466, 15.038], [5.37, 7.977, 15.472]]}, "notes_on_the_results": {"known_limit": "Where our DFT code holds a lanthanide's 4f shell in the core, it uses pslibrary's PAW files with an added f projector. That projector was set by agreement with VASP, so a repeat in VASP isn't wholly independent. "}, "run_times": ["melt and quench of 2 cells with the learned potential PET-MAD, 64 runs (154 atoms): 2,975 to 7,373 s each on 4 vCPUs (AMD EPYC, Intel Xeon).", "r²SCAN relaxation in our DFT code, 128 runs (154 atoms): 126 to 710 s each on 16 vCPUs (AMD EPYC, Intel Xeon).", "HSE06 single point in our DFT code, 4 runs (154 atoms): 412 to 942 s each on 16 vCPUs (AMD EPYC, Intel Xeon)."]}